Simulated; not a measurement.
{"formula": "KInSnCl6", "space_group": "P312", "property": "Mössbauer parameters", "of": {"nucleus": "119Sn"}, "method": {"name": "r²SCAN+rVV10", "program": "dft", "known_error": "In our tests its isomer shifts missed 27 measured ones by 0.12 mm/s on average, and its splittings were typically a quarter off, and too large for tin(II)."}, "notes": ["The parameters are for atoms at rest. Velocities are for the γ ray of 23.87 keV. The splitting has the sign of eQVzz, for the excited level's tabulated quadrupole moment Q of −132 mb (Stone, IAEA, INDC(NDS)-0833, 2021).", "The isomer shift is against CaSnO₃ or SnO₂, from the density at the nucleus by a straight line that is fitted to the measured shifts of 27 sites. How well it ranks similar crystals hasn't been tested.", "Spin–orbit coupling is left out, which can move the gradients at and beside In and Sn. In our tests it moved some heavy elements' by next to nothing, and Bi's in Bi₂Se₃ by over half.", "The remaining notes are on the crystal's structure and ground state.", "The gap of a halide in r²SCAN+rVV10 is typically 25 to 35% too narrow, by our tests."], "structure": {"cell": {"a": 7.033, "c": 6.395}, "sites": [["K", "1a", 0, 0, 0], ["In", "1d", "1/3", "2/3", 0.5], ["Sn", "1f", "2/3", "1/3", 0.5], ["Cl", "6l", 0.0331, 0.3814, 0.2698]], "relaxed_in": "r²SCAN+rVV10", "starting_structure": "a calculated one from the Alexandria database"}, "values": {"sites": {"Sn": {"isomer_shift_mm_per_s": 4.42, "quadrupole_splitting_mm_per_s": -0.22, "Vzz_1e21_V_per_m2": 2.68, "asymmetry": 0, "Vzz_axis": "along c"}}}, "ground_state": {"method": "r²SCAN+rVV10", "program": "dft", "energy_above_hull_meV_per_atom": 38, "magnetic_order": "none"}, "notes_on_the_results": {"notes": ["By Löwdin's projections, Sn's valence shell holds 1.96 s and 1.27 p electrons, of which the p orbital along the axis of Vzz holds 0.40 electrons, and the two across it 0.43 each on average. These counts move charge from anions to cations, so they compare only between sites with like neighbours, and to about 0.03 electron. In our tests an imbalance of under 0.2 electron followed the gradient poorly. In a few test crystals an s electron was worth about +3.6 mm/s of shift, and a p electron −0.4."]}, "run_times": {"this_property": ["r²SCAN+rVV10 single point with electric field gradients (9 atoms, 150 k-points): 36 s on 4 vCPUs (Intel Xeon).", "r²SCAN+rVV10 single point (9 atoms, 150 k-points): 26 s on 4 vCPUs (Intel Xeon).", "Together these used 4.1 vCPU-minutes."]}}